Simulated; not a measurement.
{"formula": "Tl2Ra2Ca2Cu3O10", "space_group": "Imm2", "property": "magnetic ground state among collinear orders", "method": {"name": "r²SCAN", "program": "dft", "known_error": "On oxides and halides that come out as metals without a U in our tests, it told rightly whether a magnet has a net moment or is an antiferromagnet in 25 of 44, and gave moments to 32 of 38 that have no magnetic order."}, "notes": ["The moments are spins alone, and a site's is that within a sphere whose radius is about 0.4 of its atom's shortest bond.", "A label such as Cu1 counts that element's sites, in the structure's order.", "The values with spin–orbit coupling rest on a further run, with no atom moved and the spins started along c. All the others leave it out.", "Nearly all the compounds of Ra from which the hull is built are copies of like elements' compounds, so a missing competing phase is likelier than usual.", "r²SCAN binds monovalent Cu in oxides too weakly against divalent Cu and the metal, by about 0.1 eV for each Cu atom in our test against measurement. So it makes Cu₂O unstable against CuO and Cu, though the real one is stable.", "Without a U, r²SCAN can turn an insulating oxide or halide with moments into a metal.", "r²SCAN can give a metal moments that are too large, or that the real one lacks, and can choose the wrong order."], "caution": "Some of these results are doubtful; see the notes after them.", "structure": {"cell": {"a": 3.854, "b": 37.157, "c": 3.868}, "sites": [["Tl", "4d", 0, 0.2193, 0], ["Ra", "4d", 0, 0.3604, 0.017], ["Ca", "4d", 0, 0.457, 0.0168], ["Cu", "2a", 0, 0, 0.0168], ["Cu", "4d", 0, 0.0826, 0.0169], ["O", "2a", 0, 0, 0.5168], ["O", "2b", 0, 0.5, 0.5168], ["O", "4d", 0, 0.0839, 0.5169], ["O", "4d", 0, 0.1651, 0.018], ["O", "4d", 0, 0.274, 0.1003], ["O", "4d", 0, 0.4161, 0.5168]], "relaxed_in": "r²SCAN", "starting_structure": "a guess, made by putting other elements into another crystal's structure, with its cell estimated from like compounds, by learned potentials and a fit to DFT's volumes"}, "values": {"magnetic_order": "antiferromagnetic", "kind_of_order_is_decided_in_this_method": true, "net_moment_μB_per_formula_unit": 0.0, "site_moments_μB": {"Cu1": [0.42, -0.42], "Cu2": [0.44, -0.44]}, "with_spin_orbit": {"sizes_of_spin_moments_μB": {"Cu": 0.43}}, "without_it_on_the_same_k_points": {"sizes_of_spin_moments_μB": {"Cu": 0.43}}, "list_of_orders": [{"order": "the ground state's order (spins opposed in all of the Cu1–Cu2 pairs at 3.07 Å, all of the Cu1–Cu1 pairs at 3.86 Å and all of the Cu2–Cu2 pairs at 3.86 Å)", "energy_meV_per_magnetic_atom": -48}, {"order": "spins opposed in half of the Cu1–Cu2 pairs at 3.07 Å, all of the Cu1–Cu1 pairs at 3.86 Å and all of the Cu2–Cu2 pairs at 3.86 Å", "energy_meV_per_magnetic_atom": -46}, {"order": "spins opposed in none of the Cu1–Cu2 pairs at 3.07 Å, all of the Cu1–Cu1 pairs at 3.86 Å and all of the Cu2–Cu2 pairs at 3.86 Å", "energy_meV_per_magnetic_atom": -44}, {"order": "no moments", "energy_meV_per_magnetic_atom": 0}]}, "ground_state": {"method": "r²SCAN", "program": "dft", "energy_above_hull_meV_per_atom": 12}, "notes_on_the_results": {"notes": ["By their coarse meshes of k-points, the list's energies can be several meV off.", "Two compounds that might be among its lowest competing phases, Tl₇Ra₈Ca₈Cu₁₂O₃₉ (structure by analogy, space group I4/mmm, with 74 atoms in its primitive cell) and Tl₅Ra₆Ca₆Cu₉O₂₉ (structure by analogy, space group P4/mmm, with 55 atoms in its primitive cell), went uncalculated, so the energy above the hull may be too low.", "Spins are opposed in all of the Cu1–Cu2 pairs at 3.07 Å and in all of the Cu1–Cu1 pairs at 3.86 Å. The pairs that O bridges at over 140° are Cu–O–Cu at 3.86 Å (177 to 180°), all opposed.", "This is the lowest state found from 14 collinear starts. The list's distances and energies, per Cu, are from rougher runs with fewer k-points, on the structure relaxed from parallel spins. With the two compared states relaxed and with the full k-points, this state lies 28 meV per Cu below the state without moments."]}}